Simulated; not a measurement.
{"formula": "Ba2Ag2ZnO2Se2", "space_group": "Cmce", "property": "relaxed structure and formation energy", "method": {"name": "r²SCAN", "program": "dft", "known_error": "On compounds other than oxides and halides in our tests, it missed measured formation enthalpies by 0.06 eV per atom and volumes by 1.6% on average. Its competing phases and elements may have used any of our builds. Put on one zero, their energies agreed within 0.13 meV per atom in nine of ten, but about one magnetic run in fifty ended in another state."}, "notes": ["The hull is built from a list of measured and predicted phases of these elements, in the same method. Most of those were relaxed by a learned potential and then loosely by DFT, which in a few left the potential's cell as it was.", "In our tests the cohesive energies of 22 transition metals missed by 0.4 eV per atom on average, and a compound carries its elements' errors in proportion.", "Our list of phases has no other structure of this formula, so none was compared.", "The relaxed crystal is itself among the listed phases, one from the Materials Project.", "r²SCAN puts Cu's and Ag's filled d levels too high, so such a compound's gap is typically 0.6 to 1.1 eV too narrow, and can close."], "caution": "Some of these results are doubtful; see the notes after them.", "values": {"formation_energy_eV_per_atom": -1.61, "energy_above_hull_meV_per_atom": 21, "cohesive_energy_eV_per_atom": 4.06, "band_gap_eV": 1.53, "gap_is_direct": true, "least_direct_gap_eV": 1.53, "density_g_per_cm3": 6.68, "volume_Å3_per_atom": 20.58, "magnetic_order": "none", "dimensions_of_bonding": 3, "is_polar": false, "nearest_neighbours_Å": {"Zn–O": 1.85, "Ag–Se": 2.76, "Ba–O": 2.78}, "neighbours": {"Ag": "4 Se (2 at 2.76 and 2 at 2.78 Å) and 4 Ag at 3.03 Å [AgSe₄ tetrahedron, angles 101 to 114°]", "Ba": "4 O at 2.78 Å and 4 Se at 3.40 Å", "Zn": "4 O (2 at 1.85 and 2 at 2.44 Å, the nearest two 180° apart) and 2 Se at 3.29 Å", "O": "2 Zn at 1.85 and 2.44 Å (180° apart) and 4 Ba at 2.78 Å", "Se": "4 Ag (2 at 2.76 and 2 at 2.78 Å), 1 Zn at 3.29 Å and 4 Ba at 3.40 Å"}, "shortest_distances_of_other_pairs_Å": {"Ba–Zn": 3.5, "Ba–Ba": 3.51, "Ag–Ba": 3.92}, "lowest_mixture_of_other_formulas": [{"formula": "BaSe", "space_group": "Fm-3m", "share_of_atoms": 0.37, "formation_energy_eV_per_atom": -2.389, "structure_is_from": "the Materials Project"}, {"formula": "ZnO", "space_group": "P6_3mc", "share_of_atoms": 0.222, "formation_energy_eV_per_atom": -1.636, "structure_is_from": "the Materials Project"}, {"formula": "Ag", "share_of_atoms": 0.222}, {"formula": "BaSeO3", "space_group": "P2_1/m", "share_of_atoms": 0.185, "formation_energy_eV_per_atom": -2.066, "structure_is_from": "the Materials Project"}], "energy_above_that_mixture_meV_per_atom": 21}, "structure": {"cell": {"a": 20.159, "b": 6.063, "c": 6.063}, "sites": [["Ag", "8e", 0.25, 0.2476, 0.25], ["Ba", "8d", 0.4131, 0, 0], ["Zn", "4a", 0, 0, 0], ["O", "8f", 0, 0.2156, 0.2156], ["Se", "8d", 0.163, 0, 0]], "relaxed_in": "r²SCAN", "before_relaxation": {"source": "a calculated one from the Materials Project", "space_group": "Cmce", "cell": {"a": 20.046, "b": 6.16, "c": 6.182}, "sites": [["Ag", "8e", 0.25, 0.248, 0.25], ["Ba", "8d", 0.4115, 0, 0], ["Zn", "4a", 0, 0, 0], ["O", "8f", 0, 0.2133, 0.2166], ["Se", "8d", 0.1634, 0, 0]]}}, "notes_on_the_results": {"notes": ["A learned potential took the relaxation's first steps, and DFT finished it. Its relaxation looked for no distortion of lower symmetry, except any that an order of spins or orbitals brings. A separate calculation of its harmonic phonons, in the same method, gave an imaginary mode. That may mean that the crystal would distort at 0 K. These values are for the structure as given.", "Through its 4 Se, Ag shares edges with 4 Ag and 4 Ba, and corners with 4 Ag (Ag–Se–Ag 101 to 102°), 8 Ba and 4 Zn. Through its 4 O and 4 Se, Ba shares faces with 5 Ba and 4 Zn, edges with 4 Ag, and corners with 8 Ag and 8 Ba. Through its 4 O and 2 Se, Zn shares faces with 8 Ba, and corners with 8 Ag and 4 Zn (Zn–O–Zn 180°).", "The formation energy is relative to fcc Ag, bcc Ba, hcp Zn, O₂ molecules and trigonal Se.", "No moments survive from a start with parallel spins.", "The band gap is direct, at Γ."]}, "run_times": {"relaxation_and_ground_state": ["r²SCAN single point, 2 runs (18 atoms): 28 s (32 k-points, spin-polarised) and 30 s (100 k-points) on 4 vCPUs (AMD EPYC).", "r²SCAN relaxation (18 atoms, 32 k-points, 5 steps): 15 s on 16 vCPUs (Intel Xeon).", "r²SCAN single point with band energies (18 atoms, 36 k-points, bands at 74 k-points): 21 s on 16 vCPUs (AMD EPYC).", "r²SCAN single point with band energies (18 atoms, 36 k-points, bands at 5 k-points): 16 s on 4 vCPUs (AMD EPYC).", "Together these used 15 vCPU-minutes."]}}